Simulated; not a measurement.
{"formula": "Ca2Au3", "space_group": "P4/mbm", "property": "electric field gradients and quadrupole couplings", "method": {"name": "r²SCAN", "program": "dft", "known_error": "These runs use's own PAW data, which differ from the ground state's."}, "notes": ["The gradients are for atoms at rest. Vzz is the tensor's principal value of largest size. A coupling is the size of eQVzz/h, for the isotope's tabulated quadrupole moment Q (Stone, IAEA, INDC(NDS)-0833, 2021). A site's number counts its element's sites in the structure's order.", "Spin–orbit coupling is left out, which can move the gradients at and beside Au. In our tests it moved some heavy elements' by next to nothing, and Bi's in Bi₂Se₃ by over half."], "caution": "Some of these results are doubtful; see the notes after them.", "structure": {"cell": {"a": 7.676, "c": 3.938}, "sites": [["Ca", "4g", 0.1743, 0.6743, 0], ["Au", "2b", 0, 0, 0.5], ["Au", "4h", 0.3715, 0.8715, 0.5]], "relaxed_in": "r²SCAN", "starting_structure": "a calculated one from the Open Quantum Materials Database"}, "values": {"sites": {"Ca": {"Vzz_1e21_V_per_m2": 1.96, "asymmetry": 0.24, "isotope": "43Ca", "quadrupole_coupling_size_MHz": 1.93, "highest_NQR_line_MHz": 0.412}, "Au1": {"Vzz_1e21_V_per_m2": 19.9, "asymmetry": 0.0, "Vzz_axis": "along c", "isotope": "197Au", "quadrupole_coupling_size_MHz": 263, "highest_NQR_line_MHz": 132}, "Au2": {"Vzz_1e21_V_per_m2": 20.8, "asymmetry": 0.2, "Vzz_axis": "along c", "isotope": "197Au", "quadrupole_coupling_size_MHz": 275, "highest_NQR_line_MHz": 138}}}, "ground_state": {"method": "r²SCAN", "program": "dft", "energy_above_hull_meV_per_atom": 30, "magnetic_order": "none"}, "notes_on_the_results": {"notes": ["By Löwdin's projections in the DFT code, Au1's d orbitals hold 9.78 electrons, and dxy + dx²−y² − (dxz + dyz)/2 − dz² is −0.02, with z along the axis of Vzz; Au2's d orbitals hold 9.71 electrons, and dxy + dx²−y² − (dxz + dyz)/2 − dz² is +0.01, with z along the axis of Vzz. These counts move charge from anions to cations, so they compare only between sites with like neighbours, and to about 0.03 electron. A positive imbalance makes Vzz more positive, but uneven p orbitals, which aren't counted, often outweigh it.", "The gradient at Au1 and Au2 is less sure than the known error says. Those of linear gold(I) were 11 to 38% too small, and those of square-planar gold(III) up to 1.9 mm/s off, most of all where the measured one is near zero.", "At Ca, a coarser mesh of k-points may change the gradient by up to a quarter, or by 0.04 × 10²¹ V/m² where it is small.", "The remaining notes are on the crystal's structure and ground state.", "Another structure of this formula, one from Alexandria in space group Immm, lies 18 meV per atom below the crystal."]}, "run_times": {"this_property": ["r²SCAN single point with electric field gradients (10 atoms, 1,782 k-points): 80 s on 4 vCPUs (Intel Xeon).", "r²SCAN single point with electric field gradients on a coarser k-mesh as a check (10 atoms, 784 k-points): 44 s on 4 vCPUs (Intel Xeon).", "r²SCAN single point (10 atoms, 400 k-points): 32 s on 4 vCPUs (Intel Xeon).", "Together these used 10 vCPU-minutes."]}}